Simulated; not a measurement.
{"formula": "La9In2Sn", "space_group": "P4/mmm", "property": "electric field gradients and quadrupole couplings", "method": {"name": "r²SCAN", "program": "dft", "known_error": "In our tests on 74 crystals, none a known magnet or with a U, 83 quadrupole couplings lay typically 10% from the measured ones, but small ones can be far off, and in four salts with nearly degenerate d orbitals Fe's Mössbauer splittings were mostly 1.6 to 3 times too large."}, "notes": ["The gradients are for atoms at rest. Vzz is the tensor's principal value of largest size. A coupling is the size of eQVzz/h, for the isotope's tabulated quadrupole moment Q (Stone, IAEA, INDC(NDS)-0833, 2021). A site's number counts its element's sites in the structure's order.", "Spin–orbit coupling is left out, which can move the gradients at and beside In and Sn. In our tests it moved some heavy elements' by next to nothing, and Bi's in Bi₂Se₃ by over half.", "The gradients are those of the magnetic state, whose order, uneven filling of the orbitals or slight distortion can give a site a gradient or an asymmetry that the structure's symmetry forbids. Where it makes a site's atoms differ, the largest is given. An NQR line leaves out the hyperfine field of that order, which would split it."], "caution": "Some of these results are doubtful; see the notes after them.", "values": {"sites": {"La1": {"Vzz_1e21_V_per_m2": 13.6, "asymmetry": 0.0, "isotope": "139La", "quadrupole_coupling_size_MHz": 67.5, "highest_NQR_line_MHz": 14.5}, "La2": {"Vzz_1e21_V_per_m2": 15.4, "asymmetry": 0.12, "isotope": "139La", "quadrupole_coupling_size_MHz": 76.9, "highest_NQR_line_MHz": 16.5}, "La3": {"Vzz_1e21_V_per_m2": 15.5, "asymmetry": 0.0, "isotope": "139La", "quadrupole_coupling_size_MHz": 77.3, "highest_NQR_line_MHz": 16.6}, "La4": {"Vzz_1e21_V_per_m2": 14.6, "asymmetry": 0.02, "isotope": "139La", "quadrupole_coupling_size_MHz": 72.8, "highest_NQR_line_MHz": 15.6}, "In": {"Vzz_1e21_V_per_m2": -0.3, "asymmetry": 0.0, "Vzz_axis": "along c", "isotope": "115In", "quadrupole_coupling_size_MHz": 5.58, "highest_NQR_line_MHz": 0.929}, "Sn": {"Vzz_1e21_V_per_m2": null}}}, "structure": {"cell": {"a": 5.071, "c": 15.211}, "sites": [["La", "1a", 0, 0, 0], ["La", "2e", 0, 0.5, 0.5], ["La", "2g", 0, 0, 0.3339], ["La", "4i", 0, 0.5, 0.1647], ["In", "2h", 0.5, 0.5, 0.3329], ["Sn", "1c", 0.5, 0.5, 0]], "relaxed_in": "r²SCAN", "starting_structure": "a calculated one from the Alexandria database"}, "ground_state": {"method": "r²SCAN", "program": "dft", "energy_above_hull_meV_per_atom": 2, "magnetic_order": "ferromagnetic", "kind_of_order_is_decided_in_this_method": false}, "notes_on_the_results": {"notes": ["In 10²¹ V/m², Vzz comes out as +0.07 (asymmetry 0.00) at Sn. That isn't given as a value, since it changes much with the k-points.", "At In, a coarser mesh of k-points changes the gradient by 5%.", "By Löwdin's projections, In's p orbital along the axis of Vzz holds 0.81 electrons, and the two across it 0.80 each on average. These counts move charge from anions to cations, so they compare only between sites with like neighbours, and to about 0.03 electron. In our tests an imbalance of under 0.2 electron followed the gradient poorly.", "At La1, La2, La3 and La4, a coarser mesh of k-points may change the gradient by up to a quarter, or by 0.04 × 10²¹ V/m² where it is small.", "The remaining notes are on the crystal's structure and ground state.", "The magnetic order is undecided, since the lowest states are too close to rank with confidence. DFT often gives a metal weak moments that the real one lacks, so this one's may not be real."]}, "run_times": {"this_property": ["r²SCAN single point with electric field gradients, 2 runs (12 atoms, spin-polarised): 44 s (256 k-points) and 51 s (486 k-points) on 16 vCPUs (AMD EPYC).", "r²SCAN single point (12 atoms, 256 k-points, spin-polarised): 66 s on 16 vCPUs (AMD EPYC).", "Together these used 43 vCPU-minutes."]}}